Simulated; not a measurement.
{"material": "amorphous SiO₂/largely crystalline HfO₂ with an oxide layer of 50% Ce and 50% Yb, at 3.6×10¹⁴ cations/cm²", "family": "thinner and thicker dipole layers between amorphous silica and largely crystalline hafnia", "design": {"dopant": "Ce", "codopant": "Yb", "share": 50, "cations": 4}, "added_cations_1e14_per_cm2": {"Ce": 1.81, "Yb": 1.81}, "method": "Learned potentials made this structure. NEP89 quenched the two films, and PET-MAD relaxed them, and then, with every mass set to 25 u, melted the middle of the stack at 5000 K, held it at 3200 K for 4.5 ps, cooled it to 1400 K in 9 ps and then to 100 K, and relaxed it. r²SCAN in VASP at 420 eV (PAW, Γ point, dipole correction) then relaxed it for up to 12 steps, towards 0.12 eV/Å. Atoms tagged 0 stayed where the potentials put them, and those tagged 2 moved as one body. A threshold shift is the vacuum step of a blank, which is the same stack with a layer of HfO₂, less this stack's. The learned potential is poor for open 4f shells, so it melted Lu in place of Yb, and only the DFT relaxation tells the two apart. There Yb is trivalent, with its 4f electrons held in the core, so their levels are left out of the gap. Our DFT code has no PAW file of Eu, Gd or Yb with 4f in the core, so VASP calculated these cells. The undoped ones are our DFT code's. The blank's layer has as many cations as this one. What HSE06 adds to the blank is taken from a blank with eight. No cell was tested for whether bonds still join the silica to the hafnia.", "check_against_measurements": "At this dose the method failed its check. With La, Al and Y, mean shifts from the blank were 0.165 V off, where predicting no shift gives 0.166, though the three came out in the measured order. From the stack with no layer, which wasn't the check's zero, they were 0.05 V off. The measured values were interpolated or scaled from other doses, and the other elements and quantities are unchecked at this one. No measured shift was compared for Ce. No measured shift was compared for Yb.", "limits": "There is no silicon channel, gate metal or fixed charge, and the layer was put at the interface by hand. The potentials have no explicit long-range electrostatics. PET-MAD's energies favour large dipoles more than r²SCAN's do, so it probably exaggerates differences between layers. The slab's free faces can set its gap. The melt's height is fixed by an assumed volume for each oxide, which the added thickness mostly repeats.", "note": "This is one small glass. Its step scatters from glass to glass by 0.6 to 1.2 V, depending on the layer, so only the mean of many is a prediction. A state's shares are of its weight inside VASP's PAW spheres, and another division would give other shares.", "zero_of_the_shifts": "The blank only adds HfO₂ to HfO₂, which should shift nothing, yet its vacuum step lies 0.21 ± 0.05 V from that of the stack with no layer, for an unknown cause. So the zero of these shifts is unsure by about that much, and those from the blank were mostly more negative than the measured ones.", "threshold_shift_of_all_cells_V": {"mean": -0.228, "standard_error": 0.074, "cells": 122, "mean_from_the_stack_with_no_layer": -0.015}, "r2SCAN": {"vacuum_step_hafnia_less_silica_eV": -2.11, "slab_gap_eV": 0.966, "highest_filled_state_shares": {"O": 0.85, "Si": 0.01, "Hf": 0.03, "Yb": 0.11, "Ce": 0.0}, "lowest_empty_state_shares": {"O": 0.01, "Si": 0.0, "Hf": 0.0, "Yb": 0.0, "Ce": 0.99}, "threshold_shift_V": 0.755, "largest_force_left_eV_per_angstrom": 0.117, "dopants": {"Ce": {"effective_coordination_number": 4.67, "oxygen_bond_angstrom": 2.183, "share_of_its_oxygens_on_Si": 0.27, "share_of_its_oxygens_on_Hf": 0.82}, "Yb": {"effective_coordination_number": 5.53, "oxygen_bond_angstrom": 2.217, "share_of_its_oxygens_on_Si": 0.6, "share_of_its_oxygens_on_Hf": 0.7}}, "Si_O_Si_bridges": 41, "oxygens_on_one_Si": 14, "O_O_bonds": 0}, "structure_from_the_learned_potentials": {"cell_angstrom": [10.5, 10.5, 28.0], "elements": "O O O O O O Si Si O Si Si O Si Si O O O Si O O O O O Si O Si O O O O O O Si O O Si Si Si O Si O O O O Si O O O Si O O Si Si Si O Si O O O Si O Si O O O Si O O O Si O O O Hf O Hf O O Hf O O O O O Hf Hf O O O O O O Hf O Hf O O O O Hf O O O O O O Hf Hf Hf Hf O O Hf O O O Hf Hf O O O Hf O O O Hf Hf Hf O Hf O O O Hf Hf O O Hf O O O O O Hf O Yb O O O O Yb Ce O O Ce", "tags": "01001011010111000000111110000110010111011001010100001110001000111111111121122112221212221211211211112221111212112222212221212222212112111211211111111111111", "positions_angstrom": [[6.141, 8.973, 7.362], [0.066, 4.117, 12.634], [9.391, 1.949, 9.122], [10.166, 5.298, 6.316], [2.479, 8.863, 11.128], [6.963, 2.756, 8.475], [8.324, 3.197, 9.284], [1.448, 9.366, 14.177], [1.742, 6.793, 5.544], [3.978, 8.831, 10.57], [8.683, 5.002, 6.922], [9.154, 0.252, 11.254], [10.254, 4.67, 14.193], [6.782, 2.825, 14.986], [5.403, 3.307, 6.517], [3.148, 7.397, 7.721], [1.824, 9.548, 8.045], [3.17, 6.574, 6.316], [3.683, 3.306, 8.495], [4.172, 9.455, 9.112], [4.819, 9.919, 11.456], [7.675, 2.533, 13.639], [0.872, 7.596, 9.82], [3.374, 3.331, 10.066], [4.319, 7.257, 10.297], [0.199, 6.823, 6.067], [8.494, 9.266, 6.638], [4.538, 7.1, 5.588], [6.724, 8.22, 5.067], [3.796, 1.841, 10.501], [2.59, 4.157, 13.059], [7.877, 6.436, 6.701], [0.592, 8.653, 8.632], [1.837, 3.69, 10.54], [10.077, 9.801, 9.116], [9.057, 0.404, 9.63], [1.279, 7.767, 11.42], [4.604, 1.026, 11.653], [7.638, 0.006, 8.877], [6.113, 5.904, 12.499], [5.713, 8.231, 16.123], [3.407, 5.007, 6.568], [8.854, 4.558, 8.496], [1.663, 6.148, 11.806], [5.357, 8.448, 6.005], [0.116, 3.619, 15.413], [4.016, 9.436, 6.347], [7.968, 3.308, 10.878], [8.147, 7.855, 5.856], [7.968, 3.675, 6.237], [6.979, 1.038, 6.529], [7.304, 10.127, 7.35], [7.038, 2.962, 12.183], [5.069, 5.856, 9.961], [6.043, 1.749, 11.772], [4.506, 4.257, 7.484], [0.11, 7.644, 7.468], [5.345, 5.358, 8.397], [4.606, 6.196, 13.133], [3.329, 9.028, 7.796], [9.567, 7.525, 5.088], [6.842, 2.643, 6.865], [6.931, 6.831, 13.54], [5.176, 10.423, 17.191], [5.259, 5.536, 17.296], [9.72, 9.788, 12.477], [4.241, 4.605, 10.611], [0.616, 10.399, 13.188], [6.386, 6.095, 10.894], [1.472, 4.479, 11.913], [1.994, 8.063, 13.334], [10.316, 8.3, 11.978], [10.361, 3.612, 22.931], [2.67, 6.176, 13.954], [8.582, 10.468, 17.233], [10.359, 10.302, 21.406], [5.109, 9.184, 21.118], [6.898, 5.271, 19.286], [5.248, 6.7, 18.915], [5.109, 6.462, 20.919], [5.11, 3.932, 21.109], [6.857, 3.613, 22.928], [3.496, 4.537, 15.389], [8.609, 9.187, 21.113], [5.182, 1.227, 18.73], [6.859, 5.051, 21.399], [10.362, 6.418, 22.871], [10.357, 1.169, 22.883], [6.84, 10.451, 19.222], [1.608, 9.182, 21.114], [6.972, 7.793, 18.764], [3.469, 5.426, 19.246], [1.608, 7.71, 22.503], [3.291, 0.536, 19.164], [3.384, 4.431, 17.385], [8.61, 3.937, 21.117], [5.263, 2.206, 14.791], [2.692, 10.02, 15.029], [3.488, 7.213, 15.491], [6.974, 9.21, 17.337], [5.117, 1.211, 20.922], [8.609, 6.464, 20.916], [3.356, 8.858, 22.933], [6.977, 2.496, 18.96], [8.647, 4.966, 17.363], [0.252, 8.772, 15.162], [6.766, 3.971, 17.534], [1.609, 2.463, 22.508], [8.675, 6.493, 18.721], [5.108, 7.711, 22.506], [8.834, 5.339, 14.27], [10.122, 7.916, 18.581], [10.361, 5.049, 21.4], [3.36, 6.415, 22.875], [1.614, 6.459, 20.917], [10.357, 8.859, 22.93], [3.359, 10.296, 21.405], [3.72, 8.961, 16.492], [6.858, 6.419, 22.874], [6.86, 8.86, 22.932], [8.61, 1.217, 20.922], [1.401, 1.29, 18.668], [1.611, 3.93, 21.113], [1.592, 5.53, 17.244], [3.36, 3.61, 22.93], [3.36, 5.048, 21.4], [8.608, 7.714, 22.501], [5.111, 2.465, 22.504], [3.362, 1.168, 22.874], [8.57, 1.259, 18.791], [1.605, 1.21, 20.925], [8.489, 7.953, 16.526], [10.361, 5.357, 19.253], [6.859, 10.302, 21.407], [0.09, 4.126, 17.359], [10.318, 0.057, 19.314], [8.58, 9.391, 13.498], [8.61, 2.464, 22.508], [3.942, 8.051, 18.404], [10.078, 2.569, 18.539], [6.864, 1.17, 22.882], [4.781, 2.964, 17.749], [1.976, 3.024, 17.728], [10.328, 9.329, 17.045], [0.774, 5.929, 14.461], [8.918, 7.479, 14.402], [7.436, 2.341, 16.403], [3.6, 1.242, 12.917], [6.244, 4.288, 12.641], [6.505, 4.374, 15.465], [5.528, 6.313, 15.196], [1.692, 7.091, 18.753], [1.804, 8.641, 17.334], [0.906, 0.524, 16.977], [3.225, 2.411, 14.515]]}, "structure_after_r2SCAN": {"cell_angstrom": [10.5, 10.5, 28.0], "elements": "O O O O O O Si Si O Si Si O Si Si O O O Si O O O O O Si O Si O O O O O O Si O O Si Si Si O Si O O O O Si O O O Si O O Si Si Si O Si O O O Si O Si O O O Si O O O Si O O O Hf O Hf O O Hf O O O O O Hf Hf O O O O O O Hf O Hf O O O O Hf O O O O O O Hf Hf Hf Hf O O Hf O O O Hf Hf O O O Hf O O O Hf Hf Hf O Hf O O O Hf Hf O O Hf O O O O O Hf O Yb O O O O Yb Ce O O Ce", "tags": "01001011010111000000111110000110010111011001010100001110001000111111111121122112221212221211211211112221111212112222212221212222212112111211211111111111111", "positions_angstrom": [[6.141, 8.973, 7.362], [0.222, 4.071, 12.703], [9.391, 1.949, 9.122], [10.166, 5.298, 6.316], [2.553, 8.821, 11.14], [6.963, 2.756, 8.475], [8.335, 3.198, 9.273], [1.568, 9.372, 14.17], [1.742, 6.793, 5.544], [4.05, 8.817, 10.568], [8.683, 5.002, 6.922], [9.226, 0.253, 11.259], [10.397, 4.674, 14.235], [7.03, 2.844, 15.005], [5.403, 3.307, 6.517], [3.148, 7.397, 7.721], [1.824, 9.548, 8.045], [3.17, 6.574, 6.316], [3.683, 3.306, 8.495], [4.172, 9.455, 9.112], [4.925, 9.892, 11.441], [7.902, 2.575, 13.64], [0.892, 7.602, 9.827], [3.477, 3.301, 10.08], [4.416, 7.252, 10.308], [0.199, 6.823, 6.067], [8.494, 9.266, 6.638], [4.538, 7.1, 5.588], [6.724, 8.22, 5.067], [3.994, 1.834, 10.499], [2.749, 4.171, 13.08], [7.877, 6.436, 6.701], [0.592, 8.653, 8.632], [1.95, 3.615, 10.609], [10.077, 9.801, 9.116], [9.064, 0.404, 9.632], [1.337, 7.742, 11.409], [4.784, 1.002, 11.648], [7.638, 0.006, 8.877], [6.231, 5.877, 12.484], [5.872, 8.251, 16.109], [3.407, 5.007, 6.568], [8.854, 4.558, 8.496], [1.746, 6.131, 11.805], [5.357, 8.448, 6.005], [0.182, 3.645, 15.486], [4.016, 9.436, 6.347], [8.05, 3.334, 10.875], [8.147, 7.855, 5.856], [7.968, 3.675, 6.237], [6.979, 1.038, 6.529], [7.304, 10.127, 7.35], [7.185, 2.951, 12.203], [5.139, 5.841, 9.965], [6.233, 1.693, 11.819], [4.506, 4.257, 7.484], [0.11, 7.644, 7.468], [5.345, 5.358, 8.397], [4.73, 6.174, 13.135], [3.329, 9.028, 7.796], [9.567, 7.525, 5.088], [6.842, 2.643, 6.865], [7.061, 6.818, 13.505], [5.31, 10.452, 17.17], [5.419, 5.56, 17.282], [9.811, 9.808, 12.483], [4.326, 4.586, 10.626], [0.732, 10.396, 13.175], [6.478, 6.051, 10.877], [1.601, 4.46, 11.948], [2.107, 8.051, 13.357], [10.397, 8.286, 12.033], [10.519, 3.69, 22.884], [2.815, 6.216, 13.949], [8.738, 10.494, 17.217], [10.518, 10.38, 21.359], [5.268, 9.262, 21.071], [7.051, 5.336, 19.256], [5.416, 6.745, 18.876], [5.267, 6.54, 20.872], [5.268, 4.01, 21.062], [7.016, 3.69, 22.882], [3.696, 4.543, 15.404], [8.768, 9.265, 21.066], [5.336, 1.263, 18.697], [7.018, 5.128, 21.352], [10.52, 6.496, 22.824], [10.516, 1.246, 22.836], [6.999, 10.509, 19.181], [1.767, 9.26, 21.067], [7.116, 7.851, 18.74], [3.646, 5.476, 19.222], [1.767, 7.788, 22.456], [3.453, 0.585, 19.145], [3.547, 4.463, 17.406], [8.769, 4.015, 21.07], [5.528, 2.182, 14.81], [2.832, 10.001, 15.009], [3.647, 7.219, 15.497], [7.122, 9.254, 17.308], [5.275, 1.289, 20.875], [8.768, 6.542, 20.869], [3.515, 8.936, 22.886], [7.129, 2.544, 18.937], [8.803, 5.02, 17.372], [0.372, 8.789, 15.163], [6.936, 4.017, 17.534], [1.768, 2.541, 22.46], [8.824, 6.574, 18.675], [5.267, 7.789, 22.459], [9.004, 5.4, 14.256], [10.287, 7.962, 18.541], [10.52, 5.126, 21.353], [3.518, 6.493, 22.828], [1.772, 6.537, 20.87], [10.516, 8.937, 22.883], [3.518, 10.374, 21.358], [3.88, 8.975, 16.463], [7.017, 6.496, 22.827], [7.018, 8.938, 22.884], [8.769, 1.295, 20.875], [1.555, 1.332, 18.639], [1.77, 4.008, 21.066], [1.769, 5.552, 17.249], [3.519, 3.687, 22.883], [3.519, 5.126, 21.353], [8.767, 7.792, 22.454], [5.269, 2.542, 22.457], [3.52, 1.245, 22.827], [8.72, 1.312, 18.746], [1.764, 1.288, 20.878], [8.621, 7.977, 16.537], [10.509, 5.423, 19.225], [7.018, 10.38, 21.36], [0.246, 4.172, 17.404], [10.471, 0.107, 19.276], [8.679, 9.436, 13.526], [8.768, 2.542, 22.461], [4.092, 8.074, 18.365], [10.245, 2.603, 18.545], [7.022, 1.248, 22.835], [4.934, 2.99, 17.725], [2.141, 3.063, 17.735], [10.48, 9.384, 17.034], [0.976, 5.875, 14.506], [9.021, 7.526, 14.385], [7.694, 2.398, 16.433], [3.802, 1.266, 12.924], [6.347, 4.259, 12.66], [6.686, 4.385, 15.479], [5.681, 6.327, 15.194], [1.857, 7.145, 18.714], [1.962, 8.709, 17.309], [1.067, 0.572, 16.954], [3.495, 2.487, 14.499]]}, "run_times": ["melt and quench of 2 cells with the learned potential PET-MAD, 64 runs (155 atoms): 1,972 to 4,486 s each on 4 vCPUs (AMD EPYC, Intel Xeon).", "r²SCAN relaxation in VASP, 128 runs (155 atoms): 1,279 to 12,850 s each on 16 vCPUs (AMD EPYC, Intel Xeon).", "HSE06 single point in VASP, 4 runs (155 atoms): 1,274 to 2,523 s each on 16 vCPUs (AMD EPYC, Intel Xeon)."]}